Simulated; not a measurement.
{"material": "amorphous SiO₂/largely crystalline HfO₂ with an oxide layer of 75% Be and 25% In", "family": "dipole layers between amorphous silica and largely crystalline hafnia", "design": {"dopant": "In", "codopant": "Be", "share": 75}, "added_cations_1e14_per_cm2": {"Be": 5.44, "In": 1.81}, "method": "Learned potentials made this structure. NEP89 quenched the two films, and PET-MAD relaxed them, and then, with every mass set to 25 u, melted the middle of the stack at 5000 K, held it at 3200 K for 4.5 ps, cooled it to 1400 K in 9 ps and then to 100 K, and relaxed it. r²SCAN at 500 eV (PAW, Γ point, dipole correction) then relaxed it for up to 12 steps, towards 0.12 eV/Å. Atoms tagged 0 stayed where the potentials put them, and those tagged 2 moved as one body. The undoped stacks' and crystalline oxides' values were calculated beforehand in the DFT code, with the same PAW files. A threshold shift is the vacuum step of a blank, which is the same stack with a layer of HfO₂, less this stack's.", "check_against_measurements": "This method missed its check: for six elements, differences between mean shifts were 0.32 V off, where 0.25 was allowed and predicting no change gives 0.44. That supports a large change's direction, and not its size. The other quantities are unchecked. No measured shift was compared for Be. No measured shift was compared for In.", "limits": "There is no silicon channel, gate metal or fixed charge, and the layer was put at the interface by hand. The potentials have no explicit long-range electrostatics. PET-MAD's energies favour large dipoles more than r²SCAN's do, so it probably exaggerates differences between layers. The slab's free faces can set its gap. The melt's height is fixed by an assumed volume for each oxide, which the added thickness mostly repeats.", "note": "This is one small glass. Its step scatters from glass to glass by 0.6 to 1.2 V, depending on the layer, so only the mean of many is a prediction. A state's shares are as the DFT code divides it among the atoms, and another division would give other shares.", "zero_of_the_shifts": "The blank only adds HfO₂ to HfO₂, which should shift nothing, yet its vacuum step lies 0.26 ± 0.05 V from that of the stack with no layer, for an unknown cause. So the zero of these shifts is unsure by about that much, and those from the blank were mostly more negative than the measured ones.", "threshold_shift_of_all_cells_V": {"mean": 0.143, "standard_error": 0.076, "cells": 128, "mean_from_the_stack_with_no_layer": 0.407}, "r2SCAN": {"vacuum_step_hafnia_less_silica_eV": 0.273, "slab_gap_eV": 2.203, "highest_filled_state_shares": {"O": 0.96, "Si": 0.0, "Hf": 0.04, "Be": 0.0, "In": 0.0}, "lowest_empty_state_shares": {"O": 0.51, "Si": 0.07, "Hf": 0.0, "Be": 0.01, "In": 0.41}, "threshold_shift_V": -1.327, "largest_force_left_eV_per_angstrom": 0.072, "dopants": {"Be": {"effective_coordination_number": 3.19, "oxygen_bond_angstrom": 1.569, "share_of_its_oxygens_on_Si": 0.53, "share_of_its_oxygens_on_Hf": 0.65}, "In": {"effective_coordination_number": 4.11, "oxygen_bond_angstrom": 2.076, "share_of_its_oxygens_on_Si": 0.75, "share_of_its_oxygens_on_Hf": 0.25}}, "Si_O_Si_bridges": 39, "oxygens_on_one_Si": 18, "O_O_bonds": 0}, "structure_from_the_learned_potentials": {"cell_angstrom": [10.5, 10.5, 28.0], "elements": "O Si O O O Si Si Si Si O O Si O O Si O O Si O O O Si O O O O O Si Si Si O O O O O Si O Si O Si O O O Si Si O O O Si Si O O Si O Si O O O O O O Si O O Si O O O O O O Si Hf O O Hf O Hf O Hf O O Hf O Hf O O O O O Hf Hf Hf O O Hf O O O Hf O Hf O Hf O O O O Hf Hf Hf Hf O Hf O O O Hf O O O O O Hf O Hf O O O O Hf O O O O Hf O O O O O Hf O O O O Be In O Be Be Be O O O Be O Be O In O", "tags": "00010110100001111010110111100011010001011100000110011110100001100101011122221121112222111111222122112222111122111222211221212211111221112122221111111111111111111", "positions_angstrom": [[9.705, 2.914, 5.257], [5.353, 4.503, 6.668], [2.316, 9.972, 5.781], [6.068, 3.954, 10.624], [0.91, 6.389, 7.597], [8.505, 3.407, 13.832], [3.777, 9.556, 10.944], [0.956, 6.766, 5.998], [0.134, 8.128, 10.603], [6.154, 0.969, 7.863], [7.594, 1.298, 5.695], [10.492, 2.656, 8.407], [0.578, 3.699, 7.312], [7.421, 9.07, 9.577], [4.91, 2.829, 10.888], [1.347, 7.427, 9.84], [2.451, 10.189, 10.158], [9.18, 1.547, 6.033], [5.099, 10.083, 10.093], [6.654, 5.392, 6.288], [1.067, 3.054, 11.457], [1.139, 1.958, 15.504], [1.204, 1.643, 8.785], [9.454, 9.559, 14.406], [6.29, 7.208, 12.155], [3.913, 10.117, 12.453], [9.215, 3.72, 12.393], [7.882, 5.614, 7.294], [3.874, 9.891, 6.318], [2.011, 6.292, 8.783], [9.207, 7.375, 10.296], [6.566, 6.416, 9.86], [5.508, 2.968, 6.15], [1.991, 5.202, 12.613], [10.183, 0.298, 5.684], [0.75, 9.684, 6.247], [4.953, 0.424, 5.615], [7.763, 7.506, 9.493], [9.308, 1.839, 7.632], [2.126, 4.278, 11.28], [10.435, 9.751, 10.112], [3.573, 3.587, 11.306], [0.666, 5.363, 5.175], [6.073, 1.426, 6.297], [3.725, 6.947, 6.48], [9.153, 5.271, 6.449], [5.13, 4.514, 8.289], [2.05, 4.99, 9.771], [9.975, 2.83, 11.274], [10.303, 4.247, 5.99], [4.221, 5.457, 6.023], [9.779, 3.272, 9.717], [1.184, 0.016, 9.217], [8.667, 7.495, 13.044], [6.333, 4.883, 9.353], [3.804, 10.355, 7.882], [9.387, 1.343, 11.499], [2.442, 7.147, 5.544], [4.506, 8.368, 6.243], [0.769, 9.697, 7.88], [0.193, 8.203, 5.781], [7.233, 8.212, 12.992], [3.845, 7.97, 10.909], [7.91, 7.113, 7.944], [4.909, 0.551, 8.832], [0.346, 8.404, 12.196], [7.689, 4.542, 8.515], [4.551, 1.958, 9.584], [3.37, 6.848, 8.077], [4.178, 8.857, 16.898], [4.208, 6.624, 13.183], [10.021, 8.236, 13.608], [0.879, 6.555, 22.387], [0.87, 2.553, 20.818], [0.878, 5.078, 21.003], [4.377, 1.301, 22.399], [0.957, 9.788, 16.809], [2.775, 10.147, 17.391], [2.628, 5.404, 22.819], [1.084, 2.712, 18.791], [2.567, 1.303, 18.598], [2.873, 5.501, 15.169], [6.126, 3.964, 21.292], [6.129, 0.152, 22.825], [0.875, 1.298, 22.398], [7.875, 10.331, 21.004], [6.164, 8.985, 19.116], [4.372, 3.653, 17.014], [2.627, 3.818, 19.141], [1.644, 3.365, 14.793], [5.99, 5.048, 17.664], [4.321, 2.493, 18.742], [7.877, 6.554, 22.389], [4.373, 7.802, 20.811], [0.877, 10.333, 20.997], [9.169, 4.259, 17.191], [2.625, 2.594, 22.773], [7.872, 2.554, 20.813], [3.962, 6.173, 17.712], [9.496, 9.635, 17.016], [6.129, 7.844, 22.766], [7.876, 1.302, 22.397], [4.378, 10.329, 21.01], [2.627, 3.962, 21.297], [8.035, 5.805, 17.688], [5.881, 3.737, 19.157], [0.293, 1.17, 14.46], [5.442, 5.871, 15.78], [6.126, 9.216, 21.294], [9.626, 9.218, 21.283], [5.914, 5.893, 13.898], [3.662, 3.234, 15.277], [8.505, 0.785, 16.954], [4.377, 6.549, 22.394], [2.62, 7.847, 22.764], [9.619, 2.598, 22.775], [7.872, 7.804, 20.804], [0.787, 5.328, 14.948], [2.832, 9.092, 19.107], [9.628, 5.409, 22.817], [4.376, 5.078, 21.004], [7.287, 3.465, 16.723], [9.627, 7.849, 22.754], [4.439, 7.872, 18.665], [4.373, 2.55, 20.814], [2.625, 9.215, 21.289], [5.579, 2.11, 12.199], [9.799, 3.709, 19.01], [0.335, 5.318, 16.785], [0.294, 7.21, 14.556], [7.68, 7.704, 18.711], [9.628, 0.154, 22.815], [6.127, 5.402, 22.817], [9.345, 8.977, 18.876], [7.801, 8.471, 16.764], [6.751, 1.501, 16.351], [2.622, 0.152, 22.818], [6.056, 6.509, 19.001], [7.876, 5.081, 21.001], [0.879, 7.803, 20.8], [6.124, 2.595, 22.768], [9.625, 3.966, 21.298], [5.32, 1.162, 17.661], [0.382, 2.428, 16.881], [4.52, 4.235, 13.693], [6.4, 10.289, 15.238], [4.704, 7.312, 11.91], [5.516, 0.325, 13.433], [8.266, 1.835, 14.224], [9.408, 0.674, 14.245], [5.698, 3.113, 13.483], [6.796, 8.866, 15.653], [6.58, 7.887, 14.46], [9.4, 4.239, 14.928], [7.006, 4.1, 13.682], [3.253, 5.476, 13.506], [7.211, 9.75, 12.473], [3.894, 6.092, 16.216], [2.678, 1.409, 15.834], [8.369, 10.351, 10.735], [5.342, 2.12, 14.734]]}, "structure_after_r2SCAN": {"cell_angstrom": [10.5, 10.5, 28.0], "elements": "O Si O O O Si Si Si Si O O Si O O Si O O Si O O O Si O O O O O Si Si Si O O O O O Si O Si O Si O O O Si Si O O O Si Si O O Si O Si O O O O O O Si O O Si O O O O O O Si Hf O O Hf O Hf O Hf O O Hf O Hf O O O O O Hf Hf Hf O O Hf O O O Hf O Hf O Hf O O O O Hf Hf Hf Hf O Hf O O O Hf O O O O O Hf O Hf O O O O Hf O O O O Hf O O O O O Hf O O O O Be In O Be Be Be O O O Be O Be O In O", "tags": "00010110100001111010110111100011010001011100000110011110100001100101011122221121112222111111222122112222111122111222211221212211111221112122221111111111111111111", "positions_angstrom": [[9.705, 2.914, 5.257], [5.353, 4.503, 6.668], [2.316, 9.972, 5.781], [6.076, 3.91, 10.605], [0.91, 6.389, 7.597], [8.44, 3.387, 13.804], [3.755, 9.569, 10.947], [0.956, 6.766, 5.998], [0.134, 8.12, 10.591], [6.154, 0.969, 7.863], [7.594, 1.298, 5.695], [10.492, 2.656, 8.407], [0.578, 3.699, 7.312], [7.41, 9.033, 9.62], [4.884, 2.824, 10.877], [1.358, 7.435, 9.831], [2.436, 10.2, 10.155], [9.18, 1.547, 6.033], [5.088, 10.096, 10.103], [6.654, 5.392, 6.288], [1.051, 3.05, 11.444], [1.058, 1.941, 15.475], [1.204, 1.643, 8.785], [9.378, 9.542, 14.377], [6.207, 7.226, 12.15], [3.862, 10.13, 12.454], [9.167, 3.701, 12.368], [7.882, 5.614, 7.294], [3.874, 9.891, 6.318], [2.011, 6.292, 8.783], [9.232, 7.334, 10.265], [6.586, 6.387, 9.877], [5.508, 2.968, 6.15], [1.947, 5.204, 12.579], [10.183, 0.298, 5.684], [0.75, 9.684, 6.247], [4.953, 0.424, 5.615], [7.773, 7.481, 9.503], [9.308, 1.839, 7.632], [2.099, 4.28, 11.26], [10.417, 9.737, 10.097], [3.559, 3.62, 11.248], [0.666, 5.363, 5.175], [6.073, 1.426, 6.297], [3.725, 6.947, 6.48], [9.153, 5.271, 6.449], [5.13, 4.514, 8.289], [2.015, 4.984, 9.747], [9.959, 2.831, 11.26], [10.303, 4.247, 5.99], [4.221, 5.457, 6.023], [9.782, 3.3, 9.702], [1.166, 0.017, 9.226], [8.608, 7.519, 12.963], [6.336, 4.866, 9.359], [3.804, 10.355, 7.882], [9.4, 1.335, 11.438], [2.442, 7.147, 5.544], [4.506, 8.368, 6.243], [0.769, 9.697, 7.88], [0.193, 8.203, 5.781], [7.166, 8.216, 12.984], [3.817, 7.985, 10.9], [7.91, 7.113, 7.944], [4.909, 0.551, 8.832], [0.312, 8.407, 12.184], [7.689, 4.542, 8.515], [4.532, 1.959, 9.562], [3.37, 6.848, 8.077], [4.085, 8.822, 16.881], [4.134, 6.612, 13.185], [9.958, 8.228, 13.582], [0.747, 6.518, 22.378], [0.738, 2.516, 20.81], [0.746, 5.041, 20.994], [4.245, 1.264, 22.39], [0.844, 9.727, 16.778], [2.659, 10.089, 17.365], [2.496, 5.368, 22.81], [0.964, 2.631, 18.794], [2.468, 1.25, 18.562], [2.803, 5.469, 15.153], [5.994, 3.927, 21.284], [5.997, 0.116, 22.816], [0.743, 1.261, 22.39], [7.743, 10.295, 20.996], [6.036, 8.95, 19.098], [4.261, 3.613, 16.998], [2.49, 3.751, 19.123], [1.56, 3.35, 14.767], [5.888, 5.018, 17.668], [4.202, 2.458, 18.744], [7.745, 6.517, 22.381], [4.241, 7.765, 20.802], [0.745, 10.296, 20.988], [9.078, 4.254, 17.192], [2.493, 2.558, 22.764], [7.74, 2.517, 20.804], [3.871, 6.13, 17.686], [9.388, 9.585, 17.027], [5.997, 7.807, 22.758], [7.744, 1.266, 22.388], [4.246, 10.292, 21.001], [2.495, 3.926, 21.288], [7.939, 5.783, 17.702], [5.752, 3.714, 19.147], [0.211, 1.171, 14.416], [5.369, 5.834, 15.754], [5.994, 9.179, 21.286], [9.494, 9.182, 21.274], [5.842, 5.876, 13.885], [3.582, 3.214, 15.26], [8.442, 0.76, 16.933], [4.245, 6.512, 22.385], [2.488, 7.81, 22.755], [9.487, 2.562, 22.766], [7.74, 7.767, 20.795], [0.706, 5.3, 14.954], [2.705, 9.055, 19.08], [9.496, 5.372, 22.808], [4.244, 5.041, 20.995], [7.204, 3.448, 16.715], [9.495, 7.812, 22.745], [4.318, 7.833, 18.659], [4.241, 2.513, 20.805], [2.493, 9.178, 21.28], [5.51, 2.104, 12.2], [9.693, 3.67, 18.983], [0.25, 5.313, 16.777], [0.198, 7.171, 14.517], [7.558, 7.68, 18.725], [9.496, 0.118, 22.806], [5.995, 5.366, 22.809], [9.231, 8.957, 18.884], [7.7, 8.437, 16.764], [6.677, 1.486, 16.385], [2.49, 0.115, 22.809], [5.942, 6.481, 18.994], [7.744, 5.044, 20.993], [0.747, 7.766, 20.792], [5.992, 2.558, 22.759], [9.493, 3.929, 21.289], [5.266, 1.148, 17.693], [0.305, 2.407, 16.852], [4.448, 4.222, 13.668], [6.32, 10.274, 15.252], [4.631, 7.326, 11.939], [5.452, 0.336, 13.461], [8.19, 1.815, 14.18], [9.326, 0.656, 14.259], [5.628, 3.112, 13.486], [6.703, 8.847, 15.662], [6.54, 7.868, 14.457], [9.326, 4.218, 14.904], [6.943, 4.087, 13.653], [3.186, 5.457, 13.509], [7.143, 9.763, 12.485], [3.824, 6.058, 16.195], [2.593, 1.38, 15.8], [8.339, 10.328, 10.782], [5.288, 2.123, 14.738]]}, "run_times": ["melt and quench of 2 cells with the learned potential PET-MAD, 64 runs (161 atoms): 4,097 to 6,039 s each on 4 vCPUs (AMD EPYC).", "r²SCAN relaxation, 128 runs (161 atoms): 120 to 942 s each on 16 vCPUs (AMD EPYC, Intel Xeon).", "HSE06 single point, 4 runs (161 atoms): 430 to 622 s each on 16 vCPUs (AMD EPYC)."]}